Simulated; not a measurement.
{"formula": "Ba3Lu4O9", "space_group": "R32", "property": "point defect", "of": {"defect": "O vacancy", "site_is_one_of": [["O", "9d", 0.5498, 0, 0], ["O", "18f", 0.0121, 0.4611, 0.4436]]}, "method": {"name": "HSE06 supercell at one k-point, with the atoms held where r²SCAN left them after a search in PBEsol, and corrected for its size", "program": "VASP 6.6.1, with our DFT code for the band gap and the permittivities, and pydefect 0.10.1 for the correction", "known_error": "Seven anion vacancies' levels were 0.5 eV from measured ones on average."}, "notes": ["Charges from +2 to 0 were calculated, in a supercell of 64 atoms whose images lie 10.8 Å apart. There, at one mean-value k-point, away from Γ, VASP relaxed eight defect structures with PBEsol, and then, with r²SCAN, the best at each charge that the defect held. A relaxation stops, often at its first step in the second functional, once it is predicted to gain under 4 meV more in the first or 8 meV in the second, and that gain is counted. One that runs out of steps may have up to 50 meV left. The size correction (after Kumagai and Oba) uses a static permittivity of 21 to 58 by axis.", "The remaining notes are on the crystal's structure and ground state.", "The gap in r²SCAN is typically 20 to 30% too narrow, by our tests."], "caution": "Some of these results are doubtful; see the notes after them.", "structure": {"cell": {"a": 5.999, "c": 24.889}, "sites": [["Ba", "3a", 0, 0, 0], ["Ba", "6c", 0, 0, 0.4183], ["Lu", "6c", 0, 0, 0.157], ["Lu", "6c", 0, 0, 0.2819], ["O", "9d", 0.5498, 0, 0], ["O", "18f", 0.0121, 0.4611, 0.4436]], "relaxed_in": "r²SCAN", "starting_structure": "a calculated one from the Open Quantum Materials Database"}, "values": {"host_band_gap_eV": 4.7, "stable_charges": [2, 1, 0], "further_charges_may_be_stable": true, "transition_levels": [{"charges": "+2/+1", "above_valence_band_eV": 2.95, "below_conduction_band_eV": 1.75}, {"charges": "+1/0", "above_valence_band_eV": 3.88, "below_conduction_band_eV": 0.82}]}, "ground_state": {"method": "r²SCAN", "program": "our DFT code", "energy_above_hull_meV_per_atom": 8, "magnetic_order": "none"}, "notes_on_the_results": {"notes": ["The perfect crystal gains by a distortion that a defect or a carrier set off in another calculation, so it is probably unstable at 0 K, and these numbers are for the undistorted form.", "From another starting structure this defect rearranged the whole cell, so a lower form exists, its energies are upper limits, and its levels may be wrong.", "VASP then ran HSE06 on three of the defect's structures and on the perfect cell, with the atoms held. Those are the states that were stable in r²SCAN or might become so, and the hybrid hasn't tested any other charge. The valence-band top is the perfect cell's highest level, moved by r²SCAN's step from its k-point to the true top, and the gap of 4.7 eV is HSE06's by our DFT code.", "As the Fermi level rises through the gap, the defect's charge goes from +2 to +1, then 0. (+2/+1) lies 2.95 eV above the valence-band top and 1.75 eV below the conduction-band bottom. (+1/0) lies 3.88 eV above the valence-band top and 0.82 eV below the conduction-band bottom. No negative state was found to be stable in the gap.", "Counting from the valence-band top, the study from r²SCAN's energies, in the same gap, has (+2/+1) at 2.97 eV; (+1/0) at 3.88 eV.", "At a charge of +2, its 2 nearest Lu (at first 2.17 Å away) move about 0.15 Å outwards. At a charge of +1, with one unpaired electron and 71% of the atoms' spin on two Lu and three Ba, its 2 nearest Lu (at first 2.17 Å away) move about 0.05 Å outwards. At a charge of 0, its 2 nearest Lu (at first 2.17 Å away) move by under 0.05 Å on average.", "It didn't settle on every site, so a lower one may have been missed. No run was made at a negative charge, since the search stops where PBEsol shows no level of the defect's own for more electrons, so such a state isn't ruled out.", "HSE06 often makes so wide a gap too narrow, by a few tenths of an eV or, in the widest, by over 2 eV, so levels may lie further from one edge or both than is given, and one just inside the true gap may be missed.", "The remaining notes are on the crystal's structure and ground state.", "The crystal lies 8 meV per atom above another structure of this formula, one from the Materials Project in space group R3."]}, "run_times": {"this_property": ["Our DFT code, r²SCAN single point (16 atoms, 49 k-points): 8 s on 4 vCPUs (AMD EPYC).", "Our DFT code, HSE06 single point with band energies (16 atoms, 25 k-points, bands at 4 k-points): 2.3 min on 16 vCPUs (Intel Xeon).", "Our DFT code, r²SCAN single point with band energies (16 atoms, 108 k-points, bands at 4 k-points): 12 s on 4 vCPUs (AMD EPYC).", "Our DFT code, r²SCAN DFPT Γ-point phonons, permittivity and Born charges with their ground state (16 atoms, 49 k-points, further k-points of its own for the field's response): 56 s on 16 vCPUs (AMD EPYC).", "pydefect, finite-size charge corrections, 9 runs: 1 to 3 s each on 4 vCPUs, summing to 20 s.", "Its runs, timed or not, include those on the perfect crystal, and the semilocal search for the defect's structures."]}}